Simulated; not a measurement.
{"formula": "MgHf3N4", "space_group": "Pm-3m", "property": "surface energy and work function", "of": {"face": "(1 0 0)", "terminations": ["Hf2N2, with MgHfN2 at 2.24 Å beneath it as cut", "MgHfN2, with Hf2N2 at 2.24 Å beneath it as cut"]}, "method": {"name": "r²SCAN on a slab", "program": "dft", "known_error": "In our r²SCAN tests, work functions were 0.2 eV too low on average and up to 0.7 (37 faces of 16 crystals), and five elements' mean surface energies within 21% of measurement; compounds' are untested."}, "notes": ["The surface stress is rough: in our test on one face of a metal, it went from 0.8 to 1.9 N/m with the mesh and the thickness.", "The cut breaks 19.9 Hf–Hf (3.17 Å), 14.9 Hf–N (2.24 Å) and 5.0 Mg–N (2.24 Å) bonds per nm², for the two new faces together.", "The slab's two sides differ, so its energy and stress are their means, and any pair of numbers is in the order of the terminations.", "The slab is bare and stoichiometric. A learned potential (PET-OMat) chose its cut and starting positions, from which r²SCAN relaxed it, with its middle held. A reconstruction may have been missed, and no other thickness was tried.", "The values leave out spin–orbit coupling."], "caution": "Some of these results are doubtful; see the notes after them.", "structure": {"cell": {"a": 4.486}, "sites": [["Mg", "1a", 0, 0, 0], ["Hf", "3c", 0, 0.5, 0.5], ["N", "1b", 0.5, 0.5, 0.5], ["N", "3d", 0.5, 0, 0]], "relaxed_in": "r²SCAN", "starting_structure": "a calculated one from the Alexandria database", "slab": {"atoms": 24, "thickness_A": 13.5, "surface_cell": {"a": 4.49, "b": 4.49, "gamma": 90.0}}}, "values": {"mean_surface_energy_J_per_m2": 1.61, "work_function_eV": [1.89, 2.36], "mean_tensile_surface_stress_averaged_over_directions_N_per_m": 4.1, "outer_atoms_move_out_from_slab_middle_A": [{"Hf": -0.12, "N": {"least": -0.01, "greatest": 0.1}}, {"Mg": 0.02, "Hf": -0.07, "N": -0.01}]}, "ground_state": {"method": "r²SCAN", "program": "dft", "energy_above_hull_meV_per_atom": 0, "magnetic_order": "none"}, "notes_on_the_results": {"notes": ["The final run, on a finer mesh than the relaxation's, leaves forces of up to 0.17 eV/Å, so the moves are rough."]}, "run_times": {"this_property": ["The learned potential PET-OMat, first guess at the structure, which DFT may not use (8 atoms): 11 s on 4 vCPUs (AMD EPYC).", "The learned potential PET-OMat, screening and relaxations of candidate slabs, 3 runs (at most 112 atoms): from 35 s (1 face) to 55 s (7 faces) on 16 vCPUs (AMD EPYC), summing to 2.1 min.", "r²SCAN relaxation in a fixed cell (24 atoms, 81 k-points, cell with vacuum, 5 steps): 38 s on 4 vCPUs (Intel Xeon 6975P-C).", "r²SCAN single point (24 atoms, 169 k-points, cell with vacuum): 28 s on 16 vCPUs (Intel Xeon).", "r²SCAN single point (8 atoms, 2,535 k-points): 13 s on 4 vCPUs (Intel Xeon 6975P-C).", "r²SCAN relaxation in a fixed cell, 3 runs (cell with vacuum): from 50 s (32 atoms, 54 k-points, 6 steps) to 2.4 min (48 atoms, 36 k-points, 7 steps) on 16 vCPUs (AMD EPYC), summing to 4.6 min.", "r²SCAN single point, 3 runs (cell with vacuum): from 58 s (32 atoms, 117 k-points) to 1.9 min (48 atoms, 78 k-points) on 16 vCPUs (AMD EPYC), summing to 4.4 min.", "r²SCAN single point, 2 runs (8 atoms): 46 s (2,457 k-points) and 48 s (2,574 k-points) on 4 vCPUs (AMD EPYC).", "Together these used 3.2 vCPU-hours.", "These runs were for 4 cuts of its faces together."]}}